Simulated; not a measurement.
{"formula": "Y2PtGeSi", "space_group": "C2/m", "property": "relaxed structure and formation energy", "method": {"name": "r²SCAN", "program": "dft", "known_error": "On alloys and other crystals with few anions or none in our tests, it missed measured formation enthalpies by 0.05 eV per atom and volumes by 1.5% on average. Its competing phases and elements may have used any of our builds. Put on one zero, their energies agreed within 0.13 meV per atom in nine of ten, but about one magnetic run in fifty ended in another state."}, "notes": ["A learned potential took the relaxation's first steps, and DFT finished it. No distortion of lower symmetry was looked for, except any that an order of spins or orbitals brings, so the crystal may be unstable against one.", "The values with spin–orbit coupling rest on a further run, with no atom moved and the spins started along c. All the others leave it out.", "The hull is built from a list of measured and predicted phases of these elements, in the same method. Most of those were relaxed by a learned potential and then loosely by DFT, which in a few left the potential's cell as it was.", "In our tests the cohesive energies of 22 transition metals missed by 0.4 eV per atom on average, and a compound carries its elements' errors in proportion.", "The states at the Fermi level are averaged over about 0.1 eV.", "A label such as Y1 counts that element's sites, in the structure's order.", "The formation energy is relative to hcp Y (ferromagnetic in r²SCAN, unlike the real metal; the moments lower that metal by about 40 meV per Y atom), fcc Pt, diamond Ge and diamond Si.", "Our list of phases has no other structure of this formula, so none was compared."], "caution": "Some of these results are doubtful; see the notes after them.", "structure": {"cell": {"a": 10.414, "b": 4.281, "c": 10.345, "beta": 118.06}, "sites": [["Y", "4i", 0.0125, 0, 0.3297], ["Y", "4i", 0.1894, 0, 0.1112], ["Pt", "4i", 0.264, 0, 0.6523], ["Ge", "4i", 0.4795, 0, 0.1155], ["Si", "4i", 0.3608, 0, 0.4424]], "relaxed_in": "r²SCAN", "before_relaxation": {"source": "a calculated one from the Open Quantum Materials Database", "space_group": "C2/m", "cell": {"a": 10.464, "b": 4.287, "c": 10.303, "beta": 117.86}, "sites": [["Y", "4i", 0.0054, 0, 0.3281], ["Y", "4i", 0.1861, 0, 0.1129], ["Pt", "4i", 0.2699, 0, 0.6471], ["Ge", "4i", 0.4732, 0, 0.1155], ["Si", "4i", 0.3615, 0, 0.44]]}}, "values": {"formation_energy_eV_per_atom": -1.141, "energy_above_hull_meV_per_atom": 25, "cohesive_energy_eV_per_atom": 5.63, "band_gap_eV": 0.0, "states_at_fermi_level_per_eV_per_atom": 0.54, "unenhanced_sommerfeld_coefficient_mJ_per_K2_per_mol_of_atoms": 1.28, "density_g_per_cm3": 7.73, "volume_Å3_per_atom": 20.35, "magnetic_order": "ferromagnetic", "kind_of_order_is_decided_in_this_method": true, "net_moment_μB_per_formula_unit": 0.48, "formation_energy_with_spin_orbit_eV_per_atom": -1.135, "band_gap_with_spin_orbit_eV": 0.0, "states_at_fermi_level_with_spin_orbit_per_eV_per_atom": 0.54, "dimensions_of_bonding": 3, "is_polar": false, "nearest_neighbours_Å": {"Pt–Si": 2.46, "Ge–Ge": 2.62, "Y–Pt": 2.97, "Y–Ge": 2.98}, "neighbours": {"Y1": "4 Pt (1 at 2.97, 2 at 3.10 and 1 at 3.13 Å), 2 Ge at 2.98 Å, 5 Si (2 at 2.99, 2 at 3.19 and 1 at 3.25 Å) and 4 Y (1 at 3.52, 1 at 3.65 and 2 at 3.72 Å)", "Y2": "5 Ge (1 at 3.00, 2 at 3.05 and 2 at 3.07 Å), 1 Si at 3.03 Å, 2 Pt at 3.11 Å and 6 Y at 3.51 to 3.77 Å", "Pt": "3 Si (2 at 2.46 and 1 at 2.79 Å), 1 Ge at 2.62 Å and 6 Y at 2.97 to 3.13 Å", "Ge": "1 Ge at 2.62 Å, 1 Pt at 2.62 Å (Ge–Ge–Pt 108°) and 7 Y at 2.98 to 3.07 Å", "Si": "3 Pt (2 at 2.46 and 1 at 2.79 Å), 1 Si at 2.56 Å and 6 Y at 2.99 to 3.25 Å"}, "shortest_distances_of_other_pairs_Å": {"Pt–Pt": 3.71}, "lowest_mixture_of_other_formulas": [{"formula": "YPtSi", "space_group": "Pmmn", "share_of_atoms": 0.6, "formation_energy_eV_per_atom": -1.292, "structure_is_by_analogy": true}, {"formula": "YGe", "space_group": "Cmcm", "share_of_atoms": 0.4, "formation_energy_eV_per_atom": -0.977, "structure_is_from": "the Materials Project"}], "energy_above_that_mixture_meV_per_atom": 25}, "notes_on_the_results": {"notes": ["DFT often gives a metal weak moments that the real one lacks, so this one's may not be real."]}, "run_times": {"relaxation_and_ground_state": ["The learned potential PET-MAD, first guess at the structure, which DFT may not use (10 atoms): 9 s on 4 vCPUs (AMD EPYC).", "r²SCAN single point, 2 runs (10 atoms): 14 s (240 k-points, light settings) and 17 s (64 k-points, spin-polarised) on 4 vCPUs (AMD EPYC).", "r²SCAN single point, 11 runs: from 8 s (10 atoms, 240 k-points, spin-polarised, light settings) to 80 s (20 atoms, 120 k-points, spin-polarised, light settings) on 16 vCPUs (AMD EPYC), summing to 5.2 min.", "r²SCAN relaxation, 2 runs (10 atoms, 240 k-points, 6 steps): 16 s and 30 s (spin-polarised) on 16 vCPUs (AMD EPYC).", "r²SCAN single point with band energies (10 atoms, 480 k-points, bands at 283 k-points, spin-polarised): 34 s on 16 vCPUs (AMD EPYC).", "r²SCAN single point with density of states (10 atoms, 120 k-points, 960-point k-mesh for the density of states, spin-polarised): 23 s on 16 vCPUs (AMD EPYC).", "r²SCAN+SOC single point with density of states (10 atoms, 120 k-points, 960-point k-mesh for the density of states): 61 s on 16 vCPUs (AMD EPYC).", "Together these used 2.1 vCPU-hours."]}}